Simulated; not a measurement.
{"formula": "Cs3Zr2I9", "space_group": "P6_3/mmc", "property": "spin–orbit splittings at the band edges", "method": {"name": "r²SCAN with spin–orbit coupling", "program": "dft", "known_error": "In our tests on 11 semiconductors with no atom heavier than tellurium, r²SCAN's split-off energies were typically 5% under the measured ones (in Carrier and Wei, arXiv:cond-mat/0403409), while its gaps are usually too narrow, and its spin splittings have had only one test against measurement (Sakano et al., arXiv:1205.3005)."}, "notes": ["The bands, and so the gap, were made self-consistent with spin–orbit coupling, with no atom moved.", "The crystal has an inversion, which with time reversal keeps every level twofold, so no band's spins are split."], "caution": "The crystal's structure or ground state is in some doubt; see the notes after the results.", "structure": {"cell": {"a": 8.29, "c": 19.889}, "sites": [["Cs", "2b", 0, 0, 0.25], ["Cs", "4f", "1/3", "2/3", 0.0703], ["Zr", "4f", "1/3", "2/3", 0.6706], ["I", "6h", 0.4937, 0.9874, 0.25], ["I", "12k", 0.1677, 0.3354, 0.5884]], "relaxed_in": "r²SCAN+rVV10", "starting_structure": "a measured one from the Crystallography Open Database"}, "values": {"r²SCAN_gap_without_the_coupling_eV": 0.59, "r²SCAN_gap_with_the_coupling_eV": 0.55, "valence_top_at": "K", "conduction_bottom_at": "Γ", "valence_spin_splitting_meV": 0, "valence_spin_splitting_coefficient_α_eV_Å": 0, "conduction_spin_splitting_meV": 0, "conduction_spin_splitting_coefficient_α_eV_Å": 0}, "ground_state": {"method": "r²SCAN+rVV10", "program": "dft", "energy_above_hull_meV_per_atom": 0, "magnetic_order": "none"}, "notes_on_the_results": {"notes": ["Without the coupling, neither edge is a threefold level that lies clear of the other bands, so no split-off energy is given.", "The remaining notes are on the crystal's structure and ground state.", "At its size, the gap in r²SCAN+rVV10 is typically 20 to 40% too narrow, by our tests, and can be under half the real one."]}, "run_times": {"this_property": ["r²SCAN single point (28 atoms, 18 k-points): 29 s on 4 vCPUs (AMD EPYC).", "r²SCAN single point (28 atoms, 50 k-points): 14 s on 16 vCPUs (AMD EPYC).", "r²SCAN single point with band energies, 2 runs (28 atoms, 32 k-points): 26 s (bands at 22 k-points) and 38 s (bands at 41 k-points) on 16 vCPUs (AMD EPYC).", "r²SCAN+SOC single point with band energies (28 atoms, 32 k-points, with a search for the band edges over many further k-points): 60 s on 16 vCPUs (AMD EPYC).", "Together these used 39 vCPU-minutes."]}}